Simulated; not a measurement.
{"formula": "MgTiPdAu", "space_group": "F-43m", "property": "Bader charges", "method": {"name": "r²SCAN, with Bader's analysis of the density", "program": "our DFT code", "known_error": "In our tests on over 100 crystals, our DFT code's and VASP's mean charges of an element differed by 0.01 e in the median, and by about 0.3 e at most, in perchlorates, where our DFT code's match a calculation with all the electrons."}, "notes": ["A Bader charge is not an oxidation state: in a salt it's usually smaller, and in an alloy it also counts how the atoms share the space.", "Our own script averages the atoms' charges, and gives any maximum of the density on a bond between two like atoms of a non-metal or metalloid to those atoms.", "Electrons between the atoms, as in an electride, count as an atom's unless the density has a maximum there.", "The values leave out spin–orbit coupling."], "structure": {"cell": {"a": 6.398}, "sites": [["Mg", "4a", 0, 0, 0], ["Ti", "4b", 0.5, 0.5, 0.5], ["Pd", "4c", 0.25, 0.25, 0.25], ["Au", "4d", 0.75, 0.75, 0.75]], "relaxed_in": "r²SCAN", "starting_structure": "a calculated one from the Alexandria database"}, "values": {"mean_charges_e": {"Mg": 1.6, "Ti": 1.51, "Pd": -1.35, "Au": -1.76}, "mean_basin_volumes_Å3": {"Mg": 5.4, "Ti": 10.5, "Pd": 23.1, "Au": 26.5}}, "ground_state": {"method": "r²SCAN", "program": "our DFT code", "energy_above_hull_meV_per_atom": 54, "magnetic_order": "none"}, "run_times": {"this_property": ["Our DFT code, r²SCAN single point with Bader charges (4 atoms, 15×15×15 k-mesh): 20 s on 4 vCPUs (Intel Xeon)."]}}